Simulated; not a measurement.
{"formula": "SrAg2P2", "space_group": "I4/mmm", "property": "optical response and colour of a metal", "method": {"name": "r²SCAN", "program": "dft", "known_error": "In our tests on 21 metals, its reflectance near 633 nm missed the measured one by 4 percentage points in the median, but by 19 to 28 in copper, TiN and AuAl₂, and in an earlier test by 38 in VN."}, "notes": ["The spectrum is that of independent particles, without local fields or spin–orbit coupling. The free electrons' damping isn't calculated, but taken as 0.1 eV. The transitions between bands are smeared by 0.1 eV, and their lifetimes, which would smooth peaks and dips, are left out.", "A reflectance is a flat surface's at normal incidence, and the colour is that of its mirror reflection in daylight. They and ε are means over polarisations. The film is free-standing and has that mean ε, and the sunlight is AM1.5G. The sphere is far smaller than the wavelength, and a value for a range is a mean over photon energy. The dip is the lowest clear local minimum from 390 to 750 nm, and its place is only rough.", "r²SCAN puts the filled d bands of Ag too high, so any transitions from them begin too low, in a true metal by some tenths of an eV.", "The lowest plasmon is taken as the first energy at which ε₁ rises through zero with an ε₂ under 2, or under 5 if that zero is sharp. The strongest peak of energy loss can lie far higher. Over 8 eV ε₁ often grazes zero, so the plasmon can be many eV wide, and another zero could have counted. Its energy hasn't been tested against measurement."], "values": {"unscreened_plasma_energy_of_free_electrons_eV": 2.61, "least_unscreened_plasma_energy_over_polarisations_eV": 2.2, "polarisation_of_plasmon_and_onset": "along c", "lowest_plasmon_eV": 13.93, "interband_onset_eV": null, "reflectance_percent": {"450 nm": 40, "550 nm": 44, "633 nm": 40, "650 nm": 40}, "permittivity_at_633_nm": {"ε1": 6.7, "ε2": 12}, "dip_in_reflectance": {"wavelength_nm": 400, "reflectance_percent": 34}, "interband_ε2": {"0.5 eV": 11, "0.75 eV": 10, "1 eV": 10, "1.25 eV": 9.5, "1.5 eV": 9.2, "2 eV": 11, "3 eV": 7.8, "5 eV": 9.3}, "colour_CIELAB": {"L*": 71, "a*": -4, "b*": 4, "C*": 5}, "sunlight_absorbed_by_an_opaque_piece_percent": 62, "daylight_through_a_10_nm_film_percent": 38, "width_of_hyperbolic_range_eV": 0.0, "absorption_of_a_small_sphere_in_water_um2_per_um3": {"400 to 700 nm": 12, "700 to 1350 nm": 3.9}, "mean_interband_ε2_from_800_to_2500_nm": 10}, "structure": {"cell": {"a": 4.326, "c": 10.758}, "sites": [["Sr", "2a", 0, 0, 0], ["Ag", "4d", 0, 0.5, 0.25], ["P", "4e", 0, 0, 0.3938]], "relaxed_in": "r²SCAN", "starting_structure": "a calculated one from the Alexandria database"}, "ground_state": {"method": "r²SCAN", "program": "dft", "energy_above_hull_meV_per_atom": 71, "magnetic_order": "none"}, "notes_on_the_results": {"notes": ["The free electrons' plasma energy is 2.61 eV (2.2 across c and 3.3 along c). The plasmon is given for light polarised along c, where the crystal conducts best. That polarisation's ε₁ first rises through zero at 0.59 eV, but with an ε₂ of 28 that is too damped to count as a plasmon. The lowest zero that is sharp, or has little loss, is the plasmon at 13.93 eV.", "Up to 8 eV, the mean ε₂ of the transitions between bands has local peaks of 12 at 1.8 eV and 12 at 3.6 eV. For light polarised along c, the ε₂ of the transitions between bands is already over 1 at 0.3 eV, the lowest energy that is looked at, so no onset is given. A clear window, in which it stays under 1 just above the plasmon, is looked for only where the plasmon lies under 5 eV.", "At 633 nm, by axis, ε is 11 + 3.5i across c and −1.7 + 28i along c. Depending on the polarisation, it reflects 30% across c and 60% along c, a contrast of 30 points.", "Between 0.5 and 5 eV, a small sphere of it in water absorbs with its most prominent peak at 0.64 eV, where its cross-section for each volume is 7.3 μm² per μm³ and ε is −1.3 + 6.3i for the polarisation that absorbs most. By 5 eV that cross-section has risen further, to 51. The sphere's plasmon needs ε₁ near −3.5 and a small ε₂.", "From 3.69 eV to 5.38 eV, ε₁ is negative for one polarisation and positive for another, and that is the widest of several such stretches. But to count as hyperbolic it has to be larger in size than ε₂ in both, and no such range is 0.05 eV wide. Within that stretch it comes nearest at 4.93 eV, where ε is 2.8 + 11i across c and −2.0 + 7.4i along c."]}, "run_times": {"this_property": ["r²SCAN single point with independent-particle optics (5 atoms, 576 k-points, 65 bands, k·p interpolation between the k-points): 62 s on 4 vCPUs (Intel Xeon)."]}}